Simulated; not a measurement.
{"formula": "NdAlO3", "space_group": "Pm-3m", "property": "lattice thermal conductivity", "of": {"temperature_K": 300}, "method": {"name": "harmonic phonons by finite displacements in r²SCAN", "program": "Our DFT code for the forces and phonopy 4.13 for the interpolation, with our own scripts for the force constants and sums", "known_error": "In our tests of r²SCAN, 11 of 136 crystals with a measured structure had an imaginary mode, and in 7 crystals whose lowest mode was at 20i to 73i cm⁻¹, VASP's lay within 9 cm⁻¹ of it."}, "notes": ["Our tests of these vibrations against measurement had no crystal with a partly filled 4f shell in the core.", "The remaining notes are on the crystal's structure and ground state.", "A real form can lie above another if it is made at high pressure or temperature. DFT can also misrank two forms, as r²SCAN puts rutile above anatase, and hcp Co above bcc.", "Nd is calculated as trivalent, with its 4f electrons held in the core, so their moment and levels are left out. Its PAW file is pslibrary's, regenerated with an added f projector that was set by agreement with VASP.", "The gap in r²SCAN is usually too narrow, but the 4f levels that are left out, above all Pr's and Tb's, can really lie inside a wide gap, and make the real one narrower still."], "caution": "Some of these results are doubtful; see the notes after them.", "values": {"conductivity_W_per_m_K": null}, "structure": {"cell": {"a": 3.746}, "sites": [["Nd", "1a", 0, 0, 0], ["Al", "1b", 0.5, 0.5, 0.5], ["O", "3c", 0, 0.5, 0.5]], "relaxed_in": "r²SCAN", "starting_structure": "a calculated one from the Materials Project"}, "ground_state": {"method": "r²SCAN", "program": "our DFT code", "energy_above_hull_meV_per_atom": 21, "magnetic_order_without_4f_moments": "none"}, "notes_on_the_results": {"notes": ["No conductivity was calculated, since the Boltzmann equation needs every phonon to be real.", "There are imaginary modes at 4 of the 14 wavevectors that were calculated. The lowest calculated mode is 191i cm⁻¹ at R. It has 100% of its kinetic energy on O. O moves furthest. So the crystal would distort at 0 K, unless zero-point motion prevents it. Heat can make such a structure stable, which harmonic phonons can't show.", "The remaining notes are on the crystal's structure and ground state.", "The crystal lies 21 meV per atom above another structure of this formula, one from the Materials Project in space group R-3c."]}, "run_times": {"this_property": ["Our DFT code, r²SCAN single point, 10 runs: from 7 s (5 atoms, 8×8×8 k-mesh) to 30 s (10 atoms, 256 k-points) on 4 vCPUs (AMD EPYC), summing to 3.3 min.", "Our DFT code, r²SCAN single point, 29 runs: from 13 s (20 atoms, 128 k-points) to 42 s (40 atoms, 64 k-points) on 16 vCPUs (AMD EPYC), summing to 12 min.", "Our DFT code, r²SCAN DFPT permittivity and Born charges with their ground state (5 atoms, 256 k-points, 256-point k-mesh for the field's response in a reduced basis, 1,152-point k-mesh for the sum of the electric susceptibility): 39 s on 4 vCPUs (AMD EPYC).", "phonopy, phonon spectrum and thermal properties from given force constants (5 atoms): 2 s on 4 vCPUs (AMD EPYC).", "phonopy, phonon density of states from given force constants (5 atoms): 3 s on 4 vCPUs (AMD EPYC).", "Together these used 3.5 vCPU-hours."]}}